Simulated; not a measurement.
{"formula": "HfAs", "space_group": "P6_3/mmc", "property": "plasma frequency and Fermi velocity", "method": {"name": "r²SCAN", "program": "The DFT code and BoltzTraP2 26.3.1", "known_error": "In our tests on 28 metals, its plasma frequencies missed the measured ones by 13% in the median and were mostly too high, most of all in the magnets Fe and FeSn, at 1.7 and 2.6 times the measured."}, "notes": ["BoltzTraP2 interpolated the bands from 1736 irreducible k-points. The sums over the Fermi surface are at 300 K, without spin–orbit coupling. The plasma frequency is Drude's, unscreened. All electrons are taken to have one mean free path λ, which isn't calculated. Correlations that make electrons heavier are left out."], "caution": "The crystal's structure or ground state is in some doubt; see the notes after the results.", "values": {"plasma_frequency_eV": 3.06, "rms_fermi_velocity_1e5_m_per_s": 4.85, "resistivity_times_mean_free_path_1e-16_ohm_m2": 27.6, "lowest_plasma_frequency_eV": 2.35, "highest_plasma_frequency_eV": 3.37, "resistivity_times_mean_free_path_along_best_axis_1e-16_ohm_m2": 23.8, "resistivity_times_mean_free_path_along_worst_axis_1e-16_ohm_m2": 40.9}, "structure": {"cell": {"a": 3.793, "c": 12.684}, "sites": [["Hf", "4f", "1/3", "2/3", 0.6171], ["As", "2a", 0, 0, 0], ["As", "2c", "1/3", "2/3", 0.25]], "relaxed_in": "r²SCAN", "starting_structure": "a calculated one from the Materials Project"}, "ground_state": {"method": "r²SCAN", "program": "dft", "energy_above_hull_meV_per_atom": 0, "magnetic_order": "none"}, "notes_on_the_results": {"notes": ["The plasma frequency is 3.37 eV in the ab plane and 2.35 along c, with a root mean square of 3.06.", "The resistivity times λ is 23.8 × 10⁻¹⁶ Ω m² in the ab plane and 40.9 along c, with a harmonic mean of 27.6.", "The remaining notes are on the crystal's structure and ground state.", "Only estimates put some other structures of this formula higher, so one may still be lower. They rest partly on a stored DFT result in the DFT code's r²SCAN+rVV10, shifted by a fit to the scale of the DFT code's r²SCAN, and partly on a structure that a learned potential relaxed, and DFT didn't."]}, "run_times": {"this_property": ["r²SCAN single point with band energies, 2 runs (8 atoms, 363 k-points): 12 s (bands at 57 k-points) and 19 s (bands at 132 k-points) on 4 vCPUs (AMD EPYC).", "r²SCAN single point with band energies, 7 runs (8 atoms, 363 k-points): from 11 s (bands at 320 k-points) to 58 s (bands at 1,736 k-points) on 16 vCPUs, summing to 2.5 min.", "BoltzTraP2, band interpolation and Boltzmann transport, 5 runs (8 atoms, 7 bands): from 5 s (132 irreducible k-points) to 25 s (1,736 irreducible k-points) on 4 vCPUs, summing to 51 s.", "Together these used 45 vCPU-minutes."]}}